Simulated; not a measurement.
{"step": "RuH2(PF3)2* → RuH(PF3)2* + H*", "face": "RuAl(110)", "about": "Part of a network of reactions for the thermal atomic layer deposition of RuAl on itself. The slab was cut from the crystal at rev-vdW-DF2's lattice (a = 2.993 Å), and is 6.3 Å thick, with its lowest 50% of atoms held and Al and Ru outermost. In rev-vdW-DF2 its surface energy is 42% above that of the lowest face that was tried, (100), at chemical potentials midway between those of the film's equilibria with its two neighbouring solids. In rev-vdW-DF2's tests of this slab with Cl, CO and an adatom, a finer k-mesh than the energies' moved an energy of adsorption by up to 0.007 eV (0.4%), a wider cell (where the site was the same) by 0.01 eV (0.6%), and more held layers by 0.05 eV (2.7%), where the percentages are of those energies' mean size. The clean slab has no moment in rev-vdW-DF2, but r²SCAN+rVV10 has a magnetic state that is 1 meV an atom lower, which isn't used.", "method": "Plane-wave PAW DFT in our DFT code. rev-vdW-DF2 made the structures and vibrations, from starts that learned potentials proposed, and r²SCAN+rVV10, optB88-vdW and RPBE are single points on those structures. optB88-vdW is close kin to rev-vdW-DF2, so their agreement shows little, and RPBE has no dispersion, so it binds large fragments too weakly. A star marks what is adsorbed. Each fragment is alone in its cell on a clean face, where a film that grows is crowded and rough. Energies are electronic, with no zero-point energy unless they say so. The slab is Al32Ru32, with its lowest 32 atoms held, in a cell of 1.01 nm² by 25 Å, with a dipole correction. Its k-mesh is 2×2 shifted for structures and 3×3 for energies, which are extrapolated from a Gaussian smearing of 0.2 eV. Each energy had a search for lower electronic states. rev-vdW-DF2's also tested for a magnet, and the other methods have spin only where it found one. Wavenumbers are with the slab held still, so by the reduced mass the stretch of a bond to one of its atoms is too low, by up to about half where that atom is much the lighter. Reactants and products are each at their lowest found, and apart, from runs that aren't among those timed here. Atoms count as bonded within 1.22 times the sum of their covalent radii plus 0.1 Å, and hollows of different stacking aren't told apart.", "search": "The learned potential PET-MAD began 18 scans and 40 guesses with the bonds half made, and refined the lowest, which it also tried at 24 other places. Another learned potential climbed from 32 copies of the lowest tops. DFT tried 2 of the lowest paths, and a lower one may exist. Moves between sites and conformers are taken to be faster than the step. One calculator jumped between all these structures, which is the likely cause of any warning on its trajectory's energy.", "known_errors": ["Against 15 barriers of small molecules on Ru, Rh, Ir and NiAl, derived from measurements (three are those of functionals that match molecular beams, one of them RPBE), the mean absolute error was 0.41 eV (46% of the mean size) in rev-vdW-DF2, 0.50 (55%) in r²SCAN+rVV10, 0.35 (39%) in optB88-vdW and 0.16 (18%) in RPBE. On average rev-vdW-DF2 put the 7 from the gas 0.56 eV (77%) too low, the 5 splittings on the surface 0.29 eV (31%) too low and the 3 recombinations 0.28 eV (22%) too high. In rev-vdW-DF2, 29 differences between them of over 0.2 eV (0.87 on average) were 58% off, and 86% had the right sign. So rev-vdW-DF2 missed our pass mark (0.2 eV and 25%, with differences under 50% off and 85% right in sign). RPBE met it. Trends between faces are barely tested. No measured case had a halogen, a precursor or a large ligand, or was on Mo or a silicide.", "In all 26 whole reactions that were checked against tabulated enthalpies (of metal halides, carbonyls and RuO₄), all four methods put the way from the gaseous precursor to the film too far uphill, by a mean 1.6 to 1.9 eV a molecule (47% to 57% of the mean size). Their spread doesn't show this error, and how it's shared among the steps is unknown.", "A random 162 steps were searched again on PET-MAD alone, about three times as hard and from another seed. In rev-vdW-DF2 its top was over 0.1 eV lower (about 14% of a typical barrier) in 24, and that much higher in 11. Only 10 of the lower ones were converged saddles that lead to the products, and those were at most 0.5 eV lower.", "As a test of the program alone, VASP made r²SCAN+rVV10 single points on the same structures for 1099 steps of smaller fragments without spin. Its barriers differed from our DFT code's by a mean 0.004 eV (0.6% of their mean size), and by at most 0.03."], "outcome": "The top is a saddle that was converged on DFT's forces, with a negative curvature along its mode. DFT relaxations from its two sides gave the structures before and after it. Those could stop at 0.05 eV/Å, so either may be a shelf and no true minimum.", "top_above_the_reactants_eV": {"rev-vdW-DF2": 0.3, "r²SCAN+rVV10": 0.22, "optB88-vdW": 0.38, "RPBE": 0.21, "range": "0.17 eV, 61% of their mean size (0.16 eV without RPBE)"}, "reaction_energy_eV": {"rev-vdW-DF2": -0.05, "r²SCAN+rVV10": -0.2, "optB88-vdW": 0.01, "RPBE": -0.05, "range": "0.21 eV, of values near zero (0.21 eV without RPBE)", "signs": "too near zero to tell"}, "rates": {"about": "By transition-state theory, at kT/h over the highest in free energy of the top and the two sides, with no tunnelling, diffusion or count of equivalent paths. Where two fragments meet, a constant is per site, and is to be multiplied by both coverages. The adsorbate's atoms vibrate harmonically on a rigid slab, with imaginary modes and those under 50 cm⁻¹ raised to that, which understates the entropy of what is loosely bound.", "°C": [200, 300, 400], "forward": {"rev-vdW-DF2_zero_point_change_to_the_top_eV": -0.06, "rev-vdW-DF2_prefactor_over_the_top_at_300_°C_per_s": "3.3e+12", "log10_rate_constant_per_s": {"rev-vdW-DF2": [9.9, 10.4, 10.7], "r²SCAN+rVV10": [10.8, 11.2, 11.4], "optB88-vdW": [9.1, 9.7, 10.2], "RPBE": [10.9, 11.2, 11.5], "range": [1.8, 1.5, 1.3], "range_without_RPBE": [1.7, 1.5, 1.2]}}, "backward": {"rev-vdW-DF2_zero_point_change_to_the_top_eV": -0.03, "rev-vdW-DF2_prefactor_over_the_top_at_300_°C_per_s": "3.7e+12", "log10_rate_constant_per_s": {"rev-vdW-DF2": [9.1, 9.8, 10.2], "r²SCAN+rVV10": [8.4, 9.2, 9.7], "optB88-vdW": [8.9, 9.6, 10.1], "RPBE": [10.1, 10.6, 10.9], "range": [1.7, 1.4, 1.2], "range_without_RPBE": [0.7, 0.6, 0.5]}}}, "in_rev-vdW-DF2": {"apart": {"RuH2(PF3)2*": "Ru to 1 Al and 2 Ru; P to 1 Ru; H to 1 Ru (×2)", "RuH(PF3)2*": "Ru to 2 Al and 2 Ru; P to 1 Ru; H to 1 Ru", "H*": "H to 2 Ru"}, "along_the_path": {"before": {"eV_against_the_top_on_the_structures_mesh": -0.03, "parting_Ru1–H10_Å": 1.77, "bonded": "Ru to 2 Al and 2 Ru; P to 1 Ru; H to 1 Al and 1 Ru; H to 1 Ru"}, "top": {"eV_against_the_top_on_the_structures_mesh": 0.0, "parting_Ru1–H10_Å": 2.1, "bonded": "Ru to 2 Al and 2 Ru; P to 1 Ru; H to 1 Al and 2 Ru; H to 1 Ru"}, "after": {"eV_against_the_top_on_the_structures_mesh": -0.15, "parting_Ru1–H10_Å": 3.12, "bonded": "Ru to 2 Al and 2 Ru; P to 1 Ru; H to 1 Al and 2 Ru; H to 1 Ru"}}, "at_the_top": {"bonds_to_the_slab_Å": {"Ru1–Al(s)": [2.5, 2.61], "Ru1–Ru(s)": [2.76, 2.95], "P3–Ru(s)": [2.16], "H10–Ru(s)": [1.83, 1.93], "H10–Al(s)": [1.97], "H11–Ru(s)": [1.92]}, "own_bonds_Å": {"Ru1–P3": 2.81, "F2–P3": 1.6, "P3–F4": 1.59, "Ru1–F5": 2.38, "P3–F5": 1.65, "Ru1–P7": 2.19, "F6–P7": 1.58, "P7–F8": 1.58, "P7–F9": 1.58, "Ru1–H11": 1.68}, "bader_charge_e": -1.1, "bader_charges_e": {"Ru1": -0.28, "F2": -0.81, "P3": 2.14, "F4": -0.8, "F5": -0.78, "F6": -0.78, "P7": 2.37, "F8": -0.8, "F9": -0.8}, "work_function_eV": {"clean": 4.91, "with_it": 5.33}, "d_band_centre_of_the_bonded_atoms_when_clean_eV": -0.83, "largest_move_of_a_slab_atom_Å": 0.23, "wavenumbers_cm-1": "180i 20 26 35 42 51 80 110 132 148 193 204 217 231 234 279 326 348 355 356 484 493 651 667 767 787 795 810 820 823 840 1042 1425", "structure_Å": "Ru1 0.00 0.00 1.98; F2 3.24 -2.59 2.96; P3 2.41 -1.39 2.31; F4 3.11 -0.24 3.15; F5 1.14 -1.58 3.35; F6 -1.08 0.25 5.03; P7 -1.38 0.70 3.54; F8 -2.92 0.31 3.51; F9 -1.57 2.24 3.81; H10 -1.84 -0.24 1.00; H11 -0.24 1.58 1.46; Al(s) 1.18 1.24 0.01; Al(s) -0.58 -1.32 -0.06; Ru(s) 2.00 -1.20 0.19; Ru(s) -1.48 1.27 0.04; Ru(s) -3.20 -1.18 0.02"}}, "doubts": ["Some of these results are doubtful; see the notes after them."], "notes_on_the_results": {"doubts": ["RuH2(PF3)2* has a ligand that touches its Ru only by another atom than the usual P, which is 3.58 Å away.", "RuH2(PF3)2* is 0.13 eV higher in rev-vdW-DF2 in the lowest pose found with no bond past the usual limit."]}, "run_times": ["a search for a fragment's poses with the learned potential PET-MAD (75 atoms): 803 s on 16 vCPUs (AMD EPYC).", "a search for a step's saddles with the learned potential PET-MAD (75 atoms): 825 s on 16 vCPUs (Intel Xeon).", "rev-vdW-DF2 search for a saddle and its ends in our DFT code, with the learned potential PET-MAD choosing the steps (75 atoms): 958 s on 16 vCPUs (Intel Xeon).", "rev-vdW-DF2 relaxation of a slab in our DFT code (64 atoms): 22 s on 16 vCPUs (AMD EPYC).", "rev-vdW-DF2 single point on a slab in our DFT code, with a search for lower electronic states, 3 runs (64 to 75 atoms): 15 to 615 s each on 16 vCPUs (AMD EPYC, Intel Xeon).", "r²SCAN+rVV10 single point on a slab in our DFT code, with a search for lower electronic states, 2 runs (64 to 75 atoms): 83 to 202 s each on 16 vCPUs (AMD EPYC, Intel Xeon).", "optB88-vdW single point on a slab in our DFT code, with a search for lower electronic states, 2 runs (64 to 75 atoms): 29 to 65 s each on 16 vCPUs (AMD EPYC, Intel Xeon).", "RPBE single point on a slab in our DFT code, with a search for lower electronic states, 2 runs (64 to 75 atoms): 17 to 24 s each on 16 vCPUs (AMD EPYC).", "searches for saddles and their ends with a learned potential, and not DFT (75 atoms): 14 s on one shared H100.", "rev-vdW-DF2 force constants of an adsorbate by finite differences in our DFT code, 2 runs (75 atoms): 311 to 340 s each on 16 vCPUs (AMD EPYC)."]}